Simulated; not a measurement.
{"formula": "MgMnTeO6", "space_group": "P-31c", "property": "electric field gradients and quadrupole couplings", "method": {"name": "r²SCAN+U (U = 1.7 eV on Mn)", "program": "dft", "known_error": "In our tests on 74 crystals, none a known magnet or with a U, 83 quadrupole couplings lay typically 10% from the measured ones, but small ones can be far off, and in four salts with nearly degenerate d orbitals Fe's Mössbauer splittings were mostly 1.6 to 3 times too large."}, "notes": ["The gradients are for atoms at rest. Vzz is the tensor's principal value of largest size. A coupling is the size of eQVzz/h, for the isotope's tabulated quadrupole moment Q (Stone, IAEA, INDC(NDS)-0833, 2021).", "Spin–orbit coupling is left out, which can move the gradients at and beside Te. In our tests it moved some heavy elements' by next to nothing, and Bi's in Bi₂Se₃ by over half.", "The gradients are those of the magnetic state, whose order, uneven filling of the orbitals or slight distortion can give a site a gradient or an asymmetry that the structure's symmetry forbids. Where it makes a site's atoms differ, the largest is given. An NQR line leaves out the hyperfine field of that order, which would split it.", "The remaining notes are on the crystal's structure and ground state.", "In our tests on oxides, the gap in r²SCAN with a U missed measured ones by 0.5 eV on average, and was about as often too wide as too narrow.", "r²SCAN+U can choose the wrong magnetic order, or give one to a crystal that really has none."], "values": {"sites": {"Mg": {"Vzz_1e21_V_per_m2": -0.13, "asymmetry": 0.01, "isotope": "25Mg", "quadrupole_coupling_size_MHz": 0.626, "highest_NQR_line_MHz": 0.188}, "Mn": {"Vzz_1e21_V_per_m2": 0.59, "asymmetry": 0.02, "Vzz_axis": "along c", "isotope": "55Mn", "quadrupole_coupling_size_MHz": 4.7, "highest_NQR_line_MHz": 1.41}, "Te": {"Vzz_1e21_V_per_m2": 4.28, "asymmetry": 0.02}, "O": {"Vzz_1e21_V_per_m2": -10.8, "asymmetry": 0.66, "isotope": "17O", "quadrupole_coupling_size_MHz": 6.7, "highest_NQR_line_MHz": 1.88}}}, "structure": {"cell": {"a": 4.971, "c": 9.061}, "sites": [["Mg", "2b", 0, 0, 0], ["Mn", "2c", "1/3", "2/3", 0.25], ["Te", "2d", "2/3", "1/3", 0.25], ["O", "12i", 0.0038, 0.3579, 0.1351]], "relaxed_in": "r²SCAN+U (U = 1.7 eV on Mn)", "starting_structure": "a calculated one from the Alexandria database"}, "ground_state": {"method": "r²SCAN+U", "program": "dft", "energy_above_hull_meV_per_atom": 0, "magnetic_order": "antiferromagnetic"}, "notes_on_the_results": {"notes": ["By Löwdin's projections, Mn's d orbitals hold 4.96 electrons, and dxy + dx²−y² − (dxz + dyz)/2 − dz² is 0.00, with z along the axis of Vzz. These counts move charge from anions to cations, so they compare only between sites with like neighbours, and to about 0.03 electron. A positive imbalance makes Vzz more positive, but uneven p orbitals, which aren't counted, often outweigh it."]}, "run_times": {"this_property": ["r²SCAN+U single point with electric field gradients (36 atoms, 128 k-points, spin-polarised): 50 s on 16 vCPUs (AMD EPYC).", "r²SCAN+U single point (36 atoms, 128 k-points, spin-polarised): 53 s on 16 vCPUs (AMD EPYC).", "Together these used 27 vCPU-minutes."]}}